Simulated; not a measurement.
{"property": "how strain changes a point defect's energies", "host": "θ-phase CuAl2", "formula": "CuAl2", "defect": "Hf on a site of Al", "symbol": "Hf_Al", "method": "Plane-wave PAW DFT, in a supercell of 96 sites with 6×6×6 k-points, Methfessel–Paxton smearing of 0.2 eV and the defect's own symmetry, at 0 K and without vibrations, dispersion or spin–orbit coupling. It started on that site and was rattled and relaxed, and no other site was searched. PBEsol relaxed the atoms to 0.005 eV/Å without strain, and to 0.01 at each strain of the series. r²SCAN and RPBE each moved the atoms again, without strain. Each method has its own lattice and elastic constants, and its cutoff's middle is 390 eV in PBEsol, 450 eV in r²SCAN and 390 eV in RPBE. Each relaxed cell was searched for lower electronic states of that symmetry. A strained one starts from the unstrained structure and magnetic order, so another form may come lower under strain. Dipoles come from the stress less the perfect supercell's, averaged over the defect's own symmetry.", "known_error": "On about 4×4×4 k-points the main method (PBEsol, or RPBE in Fe, Co and Ni) missed 63 measured volumes of solutes and vacancies in elemental metals by just over 25% of their mean size on average, with every clear sign right, which narrowly fails a mark that was set beforehand. It was worst in iron and for both vacancies that were checked, whose contractions came out about twice the measured ones. No compound was checked. The series' departures from straight lines depend on the k-mesh, and are unsure.", "definitions": "Strain and stress are positive in tension. The conventional cell's a lies along x and its b in the plane of x and y, and tensors are listed as xx, yy, zz, yz, xz and xy. The elastic dipole is minus the formation energy's slope in the strain, with the atoms' chemical potentials fixed. The relaxation volume is that energy's slope in the pressure, where 1 Å³ is 6.24 meV/GPa. It's the crystal's change of volume at a fixed number of sites. An atom's listed neighbours are only its nearest, and may leave out bonds that are over about a tenth longer. Under biaxial strain the crystal is a film on the named plane with a free face, and under uniaxial stress a bar along the named direction with free sides, both by linear elasticity.", "notes": ["In this host the slopes under biaxial strain or uniaxial stress may depend on the k-mesh. In three of eight repeats on a finer k-mesh in non-cubic metals, a single defect's slope under biaxial strain or uniaxial stress moved by 12 to 17%, while its volume held."], "host_crystal": {"space_group": "I4/mcm", "a_b_c_Å": {"PBEsol": [5.999, 5.999, 4.818], "r²SCAN": [6.001, 6.001, 4.8], "RPBE": [6.107, 6.107, 4.913]}, "volume_per_atom_Å3": {"PBEsol": 14.45, "r²SCAN": 14.4, "RPBE": 15.27}, "bulk_modulus_GPa": {"PBEsol": 109, "r²SCAN": 114, "RPBE": 94}, "elastic_constants_in_PBEsol_GPa": {"C11": 186, "C12": 78, "C13": 65, "C33": 194, "C44": 33, "C66": 54}}, "structure_in_PBEsol": {"point_group_within_0.04_Å": "mm2", "in_words": "One Hf has 4 Cu at 2.75 Å, 1 Al at 2.79 Å and 8 Al at 2.94 to 3.08 Å, and lies 0.40 Å from a site of Al, which in the perfect crystal has 5 neighbours at a mean 2.59 Å. The host's other largest moves are Al by 0.48 Å.", "nearest_atoms_Å": ["Hf 0.00 0.00 0.00", "Cu -0.71 2.37 1.21", "Cu -0.71 2.37 -1.21", "Cu 2.37 -0.71 -1.21", "Cu 2.37 -0.71 1.21", "Al -1.97 -1.97 0.00", "Al 0.30 -1.61 2.45", "Al -1.61 0.30 2.45", "Al -1.61 0.30 -2.45", "Al 0.30 -1.61 -2.45", "Al 1.34 1.34 2.35", "Al 1.34 1.34 -2.35", "Al 1.41 -2.74 0.00", "Al -2.74 1.41 0.00"]}, "Bader_charges_and_volumes_in_PBEsol": "Hf +0.99 e and 16.7 Å³; the perfect host's Al +0.90 e and 11.9 Å³; the perfect host's Cu -1.81 e and 19.5 Å³", "elastic_dipole_eV": {"PBEsol": [1.6, 1.6, 6.2, 0.0, 0.0, -2.0], "r²SCAN": [1.8, 1.8, 9.4, 0.0, 0.0, -2.1], "RPBE": [1.3, 1.3, 6.6, 0.0, 0.0, -1.7]}, "relaxation_volume_Å3": {"PBEsol": 4.6, "r²SCAN": 6.2, "RPBE": 5.3}, "slopes_of_the_formation_energy": {"meV_per_%_of_biaxial_strain": {"(0 0 1)": {"PBEsol": 10, "r²SCAN": 28, "RPBE": 16}}, "meV_per_%_of_strain_under_uniaxial_stress": {"[1 0 0]": {"PBEsol": 3, "r²SCAN": 9, "RPBE": 5}}}, "agreement_of_the_methods": "Each of the defect's volumes and slopes has 3 methods. Of the 3 that aren't close to zero, they agree on every sign, and their range is a median 65% of the largest size.", "series_in_PBEsol": {"hydrostatic_pressure": {"volume_change_%": [-1.5, 0.0, 1.5], "pressure_GPa": [1.69, 0.0, -1.58], "defect": {"change_in_formation_energy_meV": [50, 0, -45], "mean_distance_from_Hf_to_its_4_nearest_Cu_Å": [2.741, 2.754, 2.767]}}, "biaxial_strain_on_(0 0 1)": {"strain_%": [-2.0, -1.0, 0.0, 1.0, 2.0], "stress_GPa": [-4.53, -2.26, 0.0, 2.13, 4.16], "volume_change_per_unit_strain": 1.33, "defect": {"change_in_formation_energy_meV": [-2, -10, 0, -1, -17], "mean_distance_from_Hf_to_its_4_nearest_Cu_Å": [2.758, 2.766, 2.754, 2.734, 2.742]}}, "uniaxial_stress_along_[1 0 0]": {"strain_%": [-1.0, 0.0, 1.0], "stress_GPa": [-1.43, 0.0, 1.45], "volume_change_per_unit_strain": 0.44, "defect": {"change_in_formation_energy_meV": [-6, 0, -1], "mean_distance_from_Hf_to_its_4_nearest_Cu_Å": [2.759, 2.754, 2.744]}}}, "run_times": ["PBEsol relaxation, in the DFT code (96 atoms): 18 s on 32 vCPUs (AMD EPYC).", "PBEsol relaxation and search for lower states of the perfect supercell, in the DFT code (96 atoms): 37 s on 32 vCPUs (AMD EPYC).", "PBEsol relaxation and search for lower states, in the DFT code (96 atoms): 319 s on 32 vCPUs (Intel Xeon).", "PBEsol relaxations and searches for lower states under strain of the perfect supercell, in the DFT code, 3 runs (96 atoms): 70 to 139 s each on 32 vCPUs (AMD EPYC).", "PBEsol relaxations and searches for lower states under strain, in the DFT code, 3 runs (96 atoms): 427 to 2,014 s each on 32 vCPUs (AMD EPYC, Intel Xeon).", "r²SCAN relaxation and search for lower states of the perfect supercell, in the DFT code (96 atoms): 51 s on 32 vCPUs (AMD EPYC).", "r²SCAN relaxation and search for lower states, in the DFT code (96 atoms): 404 s on 32 vCPUs (AMD EPYC).", "RPBE relaxation and search for lower states of the perfect supercell, in the DFT code (96 atoms): 33 s on 32 vCPUs (AMD EPYC).", "RPBE relaxation and search for lower states, in the DFT code (96 atoms): 279 s on 32 vCPUs (Intel Xeon)."]}